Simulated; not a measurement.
{"series": "On chlorides, heavier halides and chlorinated surfaces, a metal atom takes as many acnac as its valence", "what_changes": "the surface", "about": "These values are gathered from the members' own records, and the series may have further members that aren't given here. A pair of members is compared in the methods that have both. The methods disagree on it if two put it in opposite orders, each by more than any stated margin, and it's otherwise too close to tell if one is within that margin. Signs are counted likewise. A percentage is null where the mean size is within the margin. Agreement between methods doesn't show that they're right.", "quantities": [{"quantity": "the energy to take up the last ligand from its acid, in eV"}, {"quantity": "the energy for the atom to leave with its ligands, in eV"}, {"quantity": "the energy of the whole removal from this site, in eV"}, {"quantity": "the energy of the whole removal from the bulk crystal, in eV", "methods_and_checks": ["A model of a step in thermal atomic layer etching. Materials and reagents are varied systematically, so this pair needn't be a known or workable etch. Each value is the energy of its equation's right side less the left, so a large positive one is a very unfavourable step. What isn't in square brackets is a gas. Each gas is the one written molecule, though some would condense or form dimers, as those of Al and Ga do strongly. Plane-wave PAW DFT, with no zero-point terms. Learned potentials proposed the structures, r²SCAN+rVV10 converged them, and any other method is a single point on those. RPBE has no dispersion term, so can put a state that dispersion binds, as it does a large adsorbed molecule, far too high. This sort missed our check against the temperatures at which chlorosilanes and TiCl₄ begin to etch fluoride powders, which tests only an order. Over 17 cases, the energy of an atom's whole removal from one flat face in r²SCAN+rVV10 put 28 of 38 like pairs (74%) in the measured order, where the mark was 75% and chance gives 50%. Those cases rest on seven slabs, and no other ligand or sort of surface was tested. With two or more ligands on the atom, one search alone can miss a far lower form. "], "members": [{"member": "CuCl(110)", "note": "[Cu's share of the crystal] + Hacnac → Cu(acnac) + HCl. It doesn't depend on the face. Its own record lists a doubt.", "r²SCAN+rVV10": 2.59, "HSE06-D3(BJ)": 2.78, "rev-vdW-DF2": 2.23, "RPBE": 1.58, "ωB97M-V": 2.54}, {"member": "CuCl₂(001)", "note": "[Cu's share of the crystal] + 2 Hacnac → Cu(acnac)₂ + 2 HCl. It doesn't depend on the face. Its own record lists a doubt.", "r²SCAN+rVV10": 1.45, "HSE06-D3(BJ)": 1.66, "rev-vdW-DF2": 1.34, "RPBE": 0.69}, {"member": "LaCl₃(10-10)", "note": "[La's share of the crystal] + 3 Hacnac → La(acnac)₃ + 3 HCl. It doesn't depend on the face.", "r²SCAN+rVV10": 3.85, "HSE06-D3(BJ)": 4.02, "rev-vdW-DF2": 3.52, "RPBE": 2.37, "ωB97M-V": 3.89}, {"member": "MgCl₂(10-14)", "note": "[Mg's share of the crystal] + 2 Hacnac → Mg(acnac)₂ + 2 HCl. It doesn't depend on the face.", "r²SCAN+rVV10": 2.16, "HSE06-D3(BJ)": 2.3, "rev-vdW-DF2": 1.94, "RPBE": 1.28, "ωB97M-V": 2.16}, {"member": "MnCl₂(10-14)", "note": "[Mn's share of the crystal] + 2 Hacnac → Mn(acnac)₂ + 2 HCl. In r²SCAN+rVV10 another spin of Mn(acnac)₂ lies within 0.3 eV, which the other methods didn't calculate and may prefer. The Mn ion's spin changes, on which methods differ much. It doesn't depend on the face. Its own record lists a doubt.", "r²SCAN+rVV10": 2.5, "HSE06-D3(BJ)": 3.22, "rev-vdW-DF2": 1.73, "RPBE": 1.29, "ωB97M-V": 3.35}, {"member": "NiCl₂(10-14)", "note": "[Ni's share of the crystal] + 2 Hacnac → Ni(acnac)₂ + 2 HCl. The Ni ion's spin changes, on which methods differ much. It doesn't depend on the face.", "r²SCAN+rVV10": 1.57, "HSE06-D3(BJ)": 1.94, "rev-vdW-DF2": 0.77, "RPBE": 0.31, "ωB97M-V": 1.87}], "agreement": {"margin": 0.03, "all methods but RPBE": {"on_each_member's_sign": {"agree": 6, "disagree": 0}, "on_each_pair's_order": {"agree": 12, "disagree": 3}}, "all methods": {"on_each_member's_sign": {"agree": 6, "disagree": 0}, "on_each_pair's_order": {"agree": 12, "disagree": 3}}, "HSE06-D3(BJ) against r²SCAN+rVV10": {"on_each_member's_sign": {"agree": 6, "disagree": 0}, "on_each_pair's_order": {"agree": 14, "disagree": 1}, "mean_difference": 0.3, "mean_absolute_difference_as_percent_of_the_mean_size": 12.7, "mean_absolute_difference_in_changes_between_members_as_percent_of_their_mean_size": 22.9}, "rev-vdW-DF2 against r²SCAN+rVV10": {"on_each_member's_sign": {"agree": 6, "disagree": 0}, "on_each_pair's_order": {"agree": 13, "disagree": 2}, "mean_difference": -0.432, "mean_absolute_difference_as_percent_of_the_mean_size": 18.3, "mean_absolute_difference_in_changes_between_members_as_percent_of_their_mean_size": 33.3}, "ωB97M-V against r²SCAN+rVV10": {"on_each_member's_sign": {"agree": 5, "disagree": 0}, "on_each_pair's_order": {"agree": 9, "disagree": 1}, "mean_difference": 0.228, "mean_absolute_difference_as_percent_of_the_mean_size": 9.8, "mean_absolute_difference_in_changes_between_members_as_percent_of_their_mean_size": 42.1}, "RPBE against r²SCAN+rVV10": {"on_each_member's_sign": {"agree": 6, "disagree": 0}, "on_each_pair's_order": {"agree": 13, "disagree": 1, "too_close_to_tell": 1}, "mean_difference": -1.1, "mean_absolute_difference_as_percent_of_the_mean_size": 46.7, "mean_absolute_difference_in_changes_between_members_as_percent_of_their_mean_size": 32.1}}}]}